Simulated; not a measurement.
{"formula": "Y2ScZrO", "space_group": "P4/mmm", "property": "optical response and colour of a metal", "method": {"name": "r²SCAN", "program": "dft", "known_error": "In our tests on 21 metals, its reflectance near 633 nm missed the measured one by 4 percentage points in the median, but by 19 to 28 in copper, TiN and AuAl₂, and in an earlier test by 38 in VN."}, "notes": ["The spectrum is that of independent particles, without local fields or spin–orbit coupling. The free electrons' damping isn't calculated, but taken as 0.1 eV. The transitions between bands are smeared by 0.1 eV, and their lifetimes, which would smooth peaks and dips, are left out.", "A reflectance is a flat surface's at normal incidence, and the colour is that of its mirror reflection in daylight. They and ε are means over polarisations. The film is free-standing and has that mean ε, and the sunlight is AM1.5G. The sphere is far smaller than the wavelength, and a value for a range is a mean over photon energy.", "These are the figures of the magnetic order that is given, and can change much with that order. The plasma energy and colour can be far off if the moments are false.", "The lowest plasmon is taken as the first energy at which ε₁ rises through zero with an ε₂ under 2, or under 5 if that zero is sharp. The strongest peak of energy loss can lie far higher.", "The remaining notes are on the crystal's structure and ground state.", "r²SCAN can give a metal moments that are too large, or that the real one lacks, and can choose the wrong order."], "values": {"unscreened_plasma_energy_of_free_electrons_eV": 2.5, "polarisation_of_plasmon_and_onset": "none, as they are those of the mean ε", "lowest_plasmon_eV": 7.76, "interband_onset_eV": null, "reflectance_percent": {"450 nm": 46, "550 nm": 47, "633 nm": 51, "650 nm": 51}, "permittivity_at_633_nm": {"ε1": -1.4, "ε2": 15}, "interband_ε2": {"0.5 eV": 36, "0.75 eV": 26, "1 eV": 26, "1.25 eV": 25, "1.5 eV": 23, "2 eV": 15, "3 eV": 9.7, "5 eV": 5.7}, "plasmonic_quality_−ε1/ε2_at_633_nm": 0.09, "colour_CIELAB": {"L*": 75, "a*": 3, "b*": 3, "C*": 4}, "sunlight_absorbed_by_an_opaque_piece_percent": 47, "daylight_through_a_10_nm_film_percent": 34, "width_of_hyperbolic_range_eV": 0.0, "absorption_of_a_small_sphere_in_water_um2_per_um3": {"400 to 700 nm": 21, "700 to 1350 nm": 6.1}, "mean_interband_ε2_from_800_to_2500_nm": 26}, "structure": {"cell": {"a": 5.016, "c": 4.324}, "sites": [["Y", "2e", 0, 0.5, 0.5], ["Sc", "1a", 0, 0, 0], ["Zr", "1c", 0.5, 0.5, 0], ["O", "1b", 0, 0, 0.5]], "relaxed_in": "r²SCAN", "starting_structure": "a calculated one from the Alexandria database"}, "ground_state": {"method": "r²SCAN", "program": "dft", "energy_above_hull_meV_per_atom": 109, "magnetic_order": "antiferromagnetic"}, "notes_on_the_results": {"notes": ["The mean ε₁ first rises through zero at 0.72 eV, but with an ε₂ of 28 that is too damped to count as a plasmon. The lowest zero that is sharp, or has little loss, is the plasmon at 7.76 eV. By axis, the lowest plasmons are: 7.66 eV (a zero at 0.77 eV is too damped) across c and none under 8 eV (a zero at 0.61 eV is too damped) along c.", "The mean ε₂ of the transitions between bands is already over 1 at 0.3 eV, the lowest energy that is looked at, so no onset is given. A clear window, in which it stays under 1 just above the plasmon, is looked for only where the plasmon lies under 5 eV.", "At 633 nm, by axis, ε is −2.8 + 17i across c and 1.3 + 12i along c. Depending on the polarisation, it reflects 54% across c and 44% along c, a contrast of 11 points by the unrounded values.", "The absorption of a small sphere of it in water has no strong, clear peak between 0.5 and 5 eV, but rises to 77 μm² per μm³ by 5 eV. The sphere's plasmon needs ε₁ near −3.5 and a small ε₂.", "From 1.86 eV to 3.51 eV, ε₁ is negative for one polarisation and positive for another, and that is the widest of several such stretches. But to count as hyperbolic it has to be larger in size than ε₂ in both, and no such range is 0.05 eV wide. Within that stretch it comes nearest at 2.85 eV, where ε is −2.9 + 10i across c and 3.3 + 11i along c."]}, "run_times": {"this_property": ["r²SCAN single point with independent-particle optics (10 atoms, 392 k-points, 196-point k-mesh for the optics, 154 bands, k·p interpolation between the k-points, spin-polarised): 53 s on 16 vCPUs (AMD EPYC)."]}}